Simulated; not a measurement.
{"formula": "Ti5PtZn2", "space_group": "I4/mmm", "property": "electric field gradients and quadrupole couplings", "method": {"name": "r²SCAN", "program": "dft", "known_error": "These runs use the DFT code's usual PAW data, as the ground state did."}, "notes": ["The gradients are for atoms at rest. Vzz is the tensor's principal value of largest size. A coupling is the size of eQVzz/h, for the isotope's tabulated quadrupole moment Q (Stone, IAEA, INDC(NDS)-0833, 2021). A site's number counts its element's sites in the structure's order.", "Spin–orbit coupling is left out, which can move the gradients at and beside Pt. In our tests it moved some heavy elements' by next to nothing, and Bi's in Bi₂Se₃ by over half.", "We haven't compared a gradient at Pt with measurement, so the known error doesn't cover it.", "The gradients are those of the magnetic state, whose order, uneven filling of the orbitals or slight distortion can give a site a gradient or an asymmetry that the structure's symmetry forbids. Where it makes a site's atoms differ, the largest is given. An NQR line leaves out the hyperfine field of that order, which would split it.", "The remaining notes are on the crystal's structure and ground state.", "r²SCAN can give a metal moments that are too large, or that the real one lacks, and can choose the wrong order."], "caution": "Some of these results are doubtful; see the notes after them.", "values": {"sites": {"Ti1": {"Vzz_1e21_V_per_m2": -0.27, "asymmetry": 0.0, "isotope": "49Ti", "quadrupole_coupling_size_MHz": 1.6, "highest_NQR_line_MHz": 0.342}, "Ti2": {"Vzz_1e21_V_per_m2": -0.35, "asymmetry": 0.2, "isotope": "49Ti", "quadrupole_coupling_size_MHz": 2.09, "highest_NQR_line_MHz": 0.446}, "Pt": {"Vzz_1e21_V_per_m2": -7.21, "asymmetry": 0.0, "Vzz_axis": "along c"}, "Zn": {"Vzz_1e21_V_per_m2": -5.26, "asymmetry": 0.0, "isotope": "67Zn", "quadrupole_coupling_size_MHz": 15.5, "highest_NQR_line_MHz": 4.66}}}, "structure": {"cell": {"a": 3.876, "c": 16.814}, "sites": [["Ti", "2a", 0, 0, 0], ["Ti", "8g", 0, 0.5, 0.1302], ["Pt", "2b", 0, 0, 0.5], ["Zn", "4e", 0, 0, 0.2511]], "relaxed_in": "r²SCAN", "starting_structure": "a calculated one from the Alexandria database"}, "ground_state": {"method": "r²SCAN", "program": "dft", "energy_above_hull_meV_per_atom": 94, "magnetic_order": "antiferromagnetic"}, "notes_on_the_results": {"notes": ["By Löwdin's projections in the DFT code, Pt's d orbitals hold 8.88 electrons, and dxy + dx²−y² − (dxz + dyz)/2 − dz² is +0.02, with z along the axis of Vzz. These counts move charge from anions to cations, so they compare only between sites with like neighbours, and to about 0.03 electron. A positive imbalance makes Vzz more positive, but uneven p orbitals, which aren't counted, often outweigh it.", "The gradient at Pt is what is left of large parts that cancel.", "At Ti1, Ti2 and Zn, a coarser mesh of k-points may change the gradient by up to a quarter, or by 0.04 × 10²¹ V/m² where it is small."]}, "run_times": {"this_property": ["r²SCAN single point with electric field gradients (8 atoms, 3,087 k-points, spin-polarised): 7.2 min on 16 vCPUs (Intel Xeon).", "r²SCAN single point with electric field gradients on a coarser k-mesh as a check (8 atoms, 1,600 k-points, spin-polarised): 2.9 min on 4 vCPUs (Intel Xeon).", "r²SCAN single point (8 atoms, 1,152 k-points, spin-polarised): 48 s on 16 vCPUs (AMD EPYC).", "Together these used 2.3 vCPU-hours."]}}